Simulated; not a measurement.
{"formula": "RbTl2PuBr6", "space_group": "P2_1/c", "property": "magnetic ground state among collinear orders", "method": {"name": "r²SCAN+U (U = 1 eV on Pu)", "program": "dft", "known_error": "Our tests don't give its error for the magnetic order of a compound of Np or Pu, and it can choose the wrong order, or give one to a crystal that really has none."}, "notes": ["The moments are spins alone, and a site's is that within a sphere whose radius is about 0.4 of its atom's shortest bond.", "The values with spin–orbit coupling rest on a further run, with no atom moved and the spins started along c. All the others leave it out. A small change in an actinide's spin doesn't show that the coupling matters little.", "The moments on plutonium are the spins alone, without the orbital moment, which opposes the spin and is usually as large or larger. The real moments on plutonium, and their order, may be quite different, or they may vanish. With five 5f electrons plutonium's real moment is about 1 μB at most, and with six it is zero, so a larger spin here doesn't mean a larger real moment.", "With spin–orbit coupling a gap in r²SCAN+U is usually too narrow, so it needn't be nearer the real one than the gap without."], "caution": "Some of these results are doubtful; see the notes after them.", "structure": {"cell": {"a": 7.766, "b": 8.832, "c": 13.142, "beta": 121.2}, "sites": [["Rb", "2a", 0, 0, 0], ["Tl", "4e", 0.1979, 0.0791, 0.7293], ["Pu", "2d", 0.5, 0, 0.5], ["Br", "4e", 0.1463, 0.1602, 0.4578], ["Br", "4e", 0.2532, 0.7291, 0.4065], ["Br", "4e", 0.4216, 0.082, 0.2676]], "relaxed_in": "r²SCAN+U (U = 1 eV on Pu)", "starting_structure": "a calculated one from the Alexandria database"}, "values": {"magnetic_order": "ferromagnetic", "kind_of_order_is_decided_in_this_method": false, "net_moment_μB_per_formula_unit": 5.0, "magnetisation_T": 0.15, "site_moments_μB": {"Pu": 4.81}, "with_spin_orbit": {"sizes_of_spin_moments_μB": {"Pu": 4.64}, "net_spin_moment_μB_per_formula_unit": 4.85}, "without_it_on_the_same_k_points": {"sizes_of_spin_moments_μB": {"Pu": 4.81}, "net_spin_moment_μB_per_formula_unit": 5.0}}, "ground_state": {"method": "r²SCAN+U", "program": "dft", "energy_above_hull_meV_per_atom": 24}, "notes_on_the_results": {"notes": ["The magnetic order is undecided, since the lowest states are too close to rank with confidence. One of them has opposed spins and no net moment, and the values are for another. The spins lie 7.8 Å or more apart and hardly couple, so they would be paramagnetic at all but the lowest temperatures.", "This is the lowest state found from six collinear starts. With the full k-points, and relaxed only where that promised a gain, the best other state, in which the share of Pu–Pu pairs that are opposed is all at 7.77 Å and none at 7.92 Å, lies within 0.1 meV per Pu of it.", "The electrons with a U may settle in several states, and this is the lowest that a search found in this cell."]}}